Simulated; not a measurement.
{"formula": "BaSb2", "space_group": "P2_1/m", "property": "electron–phonon coupling and superconductivity", "method": {"name": "An attempt at harmonic phonons and their coupling to the electrons by linear response in PBEsol, with spin–orbit coupling", "program": "dft", "known_error": "In our tests on 11 heavy superconductors it gave 0.4 to 3.4 times the measured transition temperatures, and typically 0.8 times."}, "notes": ["The second relaxation and the linear response have no dispersion forces.", "The second relaxation has no spin–orbit coupling.", "It's in PBEsol since we don't run r²SCAN's linear response with spin–orbit coupling."], "caution": "The crystal's structure or ground state is in some doubt; see the notes after the results.", "structure": {"cell": {"a": 5.194, "b": 4.388, "c": 9.469, "beta": 101.13}, "sites": [["Ba", "2e", 0.0859, 0.25, 0.2152], ["Sb", "2e", 0.4536, 0.25, 0.8965], ["Sb", "2e", 0.6704, 0.25, 0.4782]], "relaxed_in": "r²SCAN+rVV10", "starting_structure": "a calculated one from the Materials Project"}, "values": {"electron_phonon_coupling_lambda": null, "superconducting_temperature_K": null}, "ground_state": {"method": "r²SCAN+rVV10", "program": "dft", "energy_above_hull_meV_per_atom": 0, "magnetic_order": "none"}, "notes_on_the_results": {"notes": ["No value is given. In PBEsol it has an imaginary harmonic phonon, of 1.2i meV at q = (0.33, 0, 0.33) in the reciprocal axes of the cell that is given, which is small enough to be an error of the meshes or the functional. In that phonon, Sb has 82% of the atoms' mean square displacement and Ba 18%. That displacement is 100% in the plane of a and c. Sb moves almost rigidly with its nearest neighbours (Sb). The interpolated phonons have a larger imaginary one, of 1.6i meV, which may be a real instability or the interpolation's fault. There were 2 runs, in which the phonons' mesh, the k-points and the Fermi surface's mesh stood for supercells of the following widths. At 11, 34 and 91 Å, a calculated phonon was imaginary, at 1.3i meV. At 11, 45 and 91 Å, a calculated phonon was imaginary, at 1.2i meV. For the linear response, the crystal was first relaxed again in PBEsol, where its volume is 4.6% smaller and its cell's proportions change by 4%.", "The remaining notes are on the crystal's structure and ground state.", "The ground state's bands, in r²SCAN+rVV10, touch or overlap only slightly, and that functional can close a real gap."]}, "run_times": {"this_property": ["PBEsol single point, 2 runs (6 atoms): 6 s (48 k-points) and 18 s (432 k-points) on 4 vCPUs (AMD EPYC).", "PBEsol relaxation (6 atoms, 196 k-points, 8 steps): 12 s on 16 vCPUs (AMD EPYC).", "PBEsol+SOC DFPT electron–phonon coupling with its ground state, Boltzmann resistivity and Eliashberg equations, completed despite an imaginary phonon, 2 runs (6 atoms, 9-point q-mesh, 4,608-point fine k- and q-mesh): 71 min (243 k-points) and 76 min (576 k-points) on 60 vCPUs (Intel Xeon).", "Together these used 146 vCPU-hours."]}}